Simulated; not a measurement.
{"series": "XPS lines: interstitial H beside site 125 in a stack of Si₀.₇₅Ge₀.₂₅ on Si(001), and in stacks of the same bonding, by the lattice in the plane", "what_changes": "the lattice in the plane. The atom with the hole differs too, as each member says", "about": "These values are gathered from the members' own records, and the series may have further members that aren't given here. A pair of members is compared in the methods that have both. The methods disagree on it if two put it in opposite orders, each by more than any stated margin, and it's otherwise too close to tell if one is within that margin. Signs are counted likewise. A percentage is null where the mean size is within the margin. Agreement between methods doesn't show that they're right.", "quantities": [{"quantity": "the change that the defect makes in an atom's Si 2p binding energy, in eV, with the defect in charge +1", "methods_and_checks": ["XPS binding energies by ΔSCF in VASP 6.6.1, with plane waves to 420 eV and PAW potentials, in the screened hybrid HSE06, the meta-GGA r²SCAN and the GGA PBEsol, each self-consistent. A binding energy is the total energy with one core electron taken from one atom, less the ground state's, with the atoms held. The valence electrons relax about the hole. The hole is spherical and has no spin, and the other core electrons are frozen, so there are no multiplets, spin–orbit splittings, satellites or widths. The structures were relaxed beforehand in our DFT code's HSE06. The runs have the one k-point (¼, ¼, ¼). The electron leaves the cell, and the hole's periodic images are removed by this study's own solution of Komsa and Pasquarello's model, with the layers' calculated optical permittivities. That leaves a lone hole at its nearest interface, with the thick layer on each side going on for ever, and with any layer of under 8.5 Å between them as it is. No layer has free carriers. The defect has the lowest form that a search found near its site, from starts that were built by rule or proposed by learned potentials. It's named as it was built, and its bonds show what it became. Only a few of the added and near atoms have a hole. Most near ones were picked for a bond to an added atom or for the largest change of their potential in our DFT code, so they aren't typical. Each charge has the spin that a search for lower electronic states found in our DFT code, and keeps it with the hole. Of the charges that stayed at the defect, those given are up to three that HSE06 has lowest as the Fermi level crosses the gap of Si₀.₇₅Ge₀.₂₅, with the one at its top, and the neutral one of a bare O vacancy. None under −4 was tried, and those over +4 only for some impurities and added protons. The defect's own images are removed by that model too, with static permittivities, and its cell is lined up with the clean stack at the far atoms. Each binding energy is calculated as a difference from the same line in a gas, and put on an absolute scale by the measured Si 2p at 107.3 eV in SiH₄ (as given in Ozaki, arXiv:1607.05544, 2016). A shift uses no measured value. The valence edge of Si₀.₇₅Ge₀.₂₅ is its bulk's, at the layer's middle in the clean stack, in each functional's own bands, and a crystal's includes spin–orbit coupling. Its distance from this cell's last filled level is our DFT code's, with r²SCAN's for PBEsol. A measurement from the Fermi level is higher by that level's height over the edge. Against measurements, this study's HSE06 values (r²SCAN's at metals) were off on average by 0.32 eV (28.4%) in 55 shifts of atoms at interfaces or defects (with the right sign in 50 of the 51 of 0.3 eV or more), 0.33 eV (12.1%) in 16 shifts between layers (with the right sign in 16 of the 16 of 0.3 eV or more) and 0.42 eV (42% of a typical shift of 1 eV) in 38 lines counted from another element's or from a metal's Fermi level. Our marks are 25% with nine right signs in ten for each of the first two groups, and 0.5 eV for the third. By those, the first misses. Without GeO₂'s values, whose miss led us to change Ge's PAW file, the first group was 0.29 eV (26.6%) off, and the first misses. 49 more measured values have no calculated one. A measured peak's assignment to a bonding is itself often inferred, and some were measured on another shell, as Ga's and Ge's 3d. Of the shifts in the first two groups, Si's 36 were 0.20 eV (10.8%) off. As a test of the frozen core, HSE06's shifts between gas molecules were set against all-electron ΔSCF in PySCF: Si 2p was, on average over 5 shifts, 0.26 eV (12%) too large. Each value is one atom's, in one small model, and atoms of one bonding differ by a few tenths of an eV in a glass. The core is frozen but for the hole."], "members": [{"member": "silicon's: interstitial H, 1.3 Å into the Si from interface 1: Si126, 4.1 Å from the defect's centre, with bonds to four Si", "HSE06": 0.29, "r²SCAN": 0.28, "PBEsol": 0.24}, {"member": "the alloy's: interstitial H, 1.3 Å into the Si from interface 1: Si126, 4.1 Å from the defect's centre, with bonds to four Si", "HSE06": 0.3, "r²SCAN": 0.28, "PBEsol": 0.24}], "agreement": {"margin": 0.1, "all methods": {"on_each_member's_sign": {"agree": 2, "disagree": 0}, "on_each_pair's_order": {"agree": 0, "disagree": 0, "too_close_to_tell": 1}}, "r²SCAN against HSE06": {"on_each_member's_sign": {"agree": 2, "disagree": 0}, "on_each_pair's_order": {"agree": 0, "disagree": 0, "too_close_to_tell": 1}, "mean_difference": -0.015, "mean_absolute_difference_as_percent_of_the_mean_size": 5.1, "mean_absolute_difference_in_changes_between_members_as_percent_of_their_mean_size": null}, "PBEsol against HSE06": {"on_each_member's_sign": {"agree": 2, "disagree": 0}, "on_each_pair's_order": {"agree": 0, "disagree": 0, "too_close_to_tell": 1}, "mean_difference": -0.055, "mean_absolute_difference_as_percent_of_the_mean_size": 18.6, "mean_absolute_difference_in_changes_between_members_as_percent_of_their_mean_size": null}}}, {"quantity": "the change that the defect makes in an atom's Si 2p binding energy, in eV, with the defect in charge −1", "methods_and_checks": ["XPS binding energies by ΔSCF in VASP 6.6.1, with plane waves to 420 eV and PAW potentials, in the screened hybrid HSE06, the meta-GGA r²SCAN and the GGA PBEsol, each self-consistent. A binding energy is the total energy with one core electron taken from one atom, less the ground state's, with the atoms held. The valence electrons relax about the hole. The hole is spherical and has no spin, and the other core electrons are frozen, so there are no multiplets, spin–orbit splittings, satellites or widths. The structures were relaxed beforehand in our DFT code's HSE06. The runs have the one k-point (¼, ¼, ¼). The electron leaves the cell, and the hole's periodic images are removed by this study's own solution of Komsa and Pasquarello's model, with the layers' calculated optical permittivities. That leaves a lone hole at its nearest interface, with the thick layer on each side going on for ever, and with any layer of under 8.5 Å between them as it is. No layer has free carriers. The defect has the lowest form that a search found near its site, from starts that were built by rule or proposed by learned potentials. It's named as it was built, and its bonds show what it became. Only a few of the added and near atoms have a hole. Most near ones were picked for a bond to an added atom or for the largest change of their potential in our DFT code, so they aren't typical. Each charge has the spin that a search for lower electronic states found in our DFT code, and keeps it with the hole. Of the charges that stayed at the defect, those given are up to three that HSE06 has lowest as the Fermi level crosses the gap of Si₀.₇₅Ge₀.₂₅, with the one at its top, and the neutral one of a bare O vacancy. None under −4 was tried, and those over +4 only for some impurities and added protons. The defect's own images are removed by that model too, with static permittivities, and its cell is lined up with the clean stack at the far atoms. Each binding energy is calculated as a difference from the same line in a gas, and put on an absolute scale by the measured Si 2p at 107.3 eV in SiH₄ (as given in Ozaki, arXiv:1607.05544, 2016). A shift uses no measured value. The valence edge of Si₀.₇₅Ge₀.₂₅ is its bulk's, at the layer's middle in the clean stack, in each functional's own bands, and a crystal's includes spin–orbit coupling. Its distance from this cell's last filled level is our DFT code's, with r²SCAN's for PBEsol. A measurement from the Fermi level is higher by that level's height over the edge. Against measurements, this study's HSE06 values (r²SCAN's at metals) were off on average by 0.32 eV (28.4%) in 55 shifts of atoms at interfaces or defects (with the right sign in 50 of the 51 of 0.3 eV or more), 0.33 eV (12.1%) in 16 shifts between layers (with the right sign in 16 of the 16 of 0.3 eV or more) and 0.42 eV (42% of a typical shift of 1 eV) in 38 lines counted from another element's or from a metal's Fermi level. Our marks are 25% with nine right signs in ten for each of the first two groups, and 0.5 eV for the third. By those, the first misses. Without GeO₂'s values, whose miss led us to change Ge's PAW file, the first group was 0.29 eV (26.6%) off, and the first misses. 49 more measured values have no calculated one. A measured peak's assignment to a bonding is itself often inferred, and some were measured on another shell, as Ga's and Ge's 3d. Of the shifts in the first two groups, Si's 36 were 0.20 eV (10.8%) off. As a test of the frozen core, HSE06's shifts between gas molecules were set against all-electron ΔSCF in PySCF: Si 2p was, on average over 5 shifts, 0.26 eV (12%) too large. Each value is one atom's, in one small model, and atoms of one bonding differ by a few tenths of an eV in a glass. The core is frozen but for the hole."], "members": [{"member": "silicon's: interstitial H, 1.9 Å into the Si from interface 1: Si125, 2.5 Å from the defect's centre, with bonds to four Si", "HSE06": -0.36, "r²SCAN": -0.36, "PBEsol": -0.3}, {"member": "silicon's: interstitial H, 1.9 Å into the Si from interface 1: Si126, bonded to the added H, with bonds to four Si and one H", "HSE06": -0.43, "r²SCAN": -0.41, "PBEsol": -0.37}, {"member": "silicon's: interstitial H, 1.9 Å into the Si from interface 1: Si140, 2.9 Å from the defect's centre, with bonds to four Si", "HSE06": -0.3, "r²SCAN": -0.28, "PBEsol": -0.24}, {"member": "the alloy's: interstitial H, 1.9 Å into the Si from interface 1: Si125, 2.5 Å from the defect's centre, with bonds to four Si", "HSE06": -0.36, "r²SCAN": -0.35, "PBEsol": -0.3}, {"member": "the alloy's: interstitial H, 1.9 Å into the Si from interface 1: Si126, bonded to the added H, with bonds to four Si and one H", "HSE06": -0.44, "r²SCAN": -0.43, "PBEsol": -0.38}, {"member": "the alloy's: interstitial H, 1.9 Å into the Si from interface 1: Si140, 2.9 Å from the defect's centre, with bonds to four Si", "HSE06": -0.3, "r²SCAN": -0.29, "PBEsol": -0.24}], "agreement": {"margin": 0.1, "all methods": {"on_each_member's_sign": {"agree": 6, "disagree": 0}, "on_each_pair's_order": {"agree": 4, "disagree": 0, "too_close_to_tell": 11}}, "r²SCAN against HSE06": {"on_each_member's_sign": {"agree": 6, "disagree": 0}, "on_each_pair's_order": {"agree": 4, "disagree": 0, "too_close_to_tell": 11}, "mean_difference": 0.0117, "mean_absolute_difference_as_percent_of_the_mean_size": 3.2, "mean_absolute_difference_in_changes_between_members_as_percent_of_their_mean_size": null}, "PBEsol against HSE06": {"on_each_member's_sign": {"agree": 6, "disagree": 0}, "on_each_pair's_order": {"agree": 4, "disagree": 0, "too_close_to_tell": 11}, "mean_difference": 0.06, "mean_absolute_difference_as_percent_of_the_mean_size": 16.4, "mean_absolute_difference_in_changes_between_members_as_percent_of_their_mean_size": null}}}]}